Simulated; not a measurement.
{"formula": "Ba2Ir3O10", "space_group": "C2/m", "property": "surface energy and work function", "of": {"face": "(0 0 1)", "terminations": ["IrO2, with 2 O at 0.28 Å beneath it as cut", "Ba, with BaO2 at 0.23 Å beneath it as cut"]}, "method": {"name": "r²SCAN on a slab", "program": "dft", "known_error": "In our r²SCAN tests on four faces of Fe and Ni, work functions were 0.25 to 1.0 eV too low, and Fe's mean surface energy matched measurement; other magnets' are untested."}, "notes": ["The slab was started in the crystal's magnetic order, and no other was tried at the face.", "The surface stress is rough: in our test on one face of a metal, it went from 0.8 to 1.9 N/m with the mesh and the thickness.", "The moments are sizes, for each element's outermost atoms, however deep those lie. Each is within a sphere whose radius is about 0.4 of its atom's shortest bond, so a change in that bond at the face changes the value by that alone.", "The cut breaks 18.0 Ba–O (2.65 to 3.00 Å) and 3.6 Ir–O (1.92 to 2.00 Å) bonds per nm², for the two new faces together.", "The slab's two sides differ, so its energy and stress are their means, and any pair of numbers is in the order of the terminations.", "The slab is bare and stoichiometric. A learned potential (PET-OMat) chose its cut and starting positions, from which r²SCAN relaxed it, with its middle held. A reconstruction may have been missed, and no other thickness was tried.", "The values leave out spin–orbit coupling.", "The remaining notes are on the crystal's structure and ground state.", "Without a U, r²SCAN can turn an insulating oxide or halide with moments into a metal.", "The magnetic orders were compared without spin–orbit coupling, which is strong on Ir, and can change which is lowest.", "r²SCAN can give a metal moments that are too large, or that the real one lacks, and can choose the wrong order."], "caution": "Some of these results are doubtful; see the notes after them.", "values": {"mean_surface_energy_J_per_m2": 0.83, "work_function_eV": [6.33, 3.12], "mean_tensile_surface_stress_averaged_over_directions_N_per_m": 0.3, "outer_atoms_move_out_from_slab_middle_A": [{"O": {"least": -0.24, "greatest": 1.35}, "Ir": -0.1}, {"Ba": -0.28}], "moment_within_spheres_of_topmost_atoms_μB": [{"O": 0.12, "Ir": 0.18}, {"O": 0.3, "Ir": 0.63}], "their_moment_within_spheres_in_the_crystal_μB": [{"O": 0.39, "Ir": 0.83}, {"O": {"least": 0.07, "greatest": 0.42}, "Ir": 0.61}]}, "structure": {"cell": {"a": 18.256, "b": 6.082, "c": 7.629, "beta": 112.65}, "sites": [["Ba", "4i", 0.114, 0, 0.7195], ["Ba", "4i", 0.2154, 0, 0.3035], ["Ir", "4g", 0, 0.2474, 0], ["Ir", "4i", 0.3226, 0, 0.9846], ["Ir", "4i", 0.4211, 0, 0.5332], ["O", "4e", 0.25, 0.25, 0], ["O", "4h", 0, 0.295, 0.5], ["O", "4i", 0.022, 0, 0.1752], ["O", "4i", 0.2707, 0, 0.7288], ["O", "4i", 0.3675, 0, 0.2613], ["O", "4i", 0.4754, 0, 0.816], ["O", "8j", 0.1087, 0.2555, 0.017], ["O", "8j", 0.1428, 0.2703, 0.4574]], "relaxed_in": "r²SCAN", "starting_structure": "a calculated one from the Alexandria database", "slab": {"atoms": 120, "thickness_A": 14.1, "surface_cell": {"a": 9.62, "b": 12.16, "gamma": 71.6}}}, "ground_state": {"method": "r²SCAN", "program": "dft", "energy_above_hull_meV_per_atom": 28, "magnetic_order": "antiferromagnetic"}, "notes_on_the_results": {"notes": ["Relaxing moves O atoms by up to 1.9 Å, so the values are of a face that has rearranged, and may no longer end as it was cut.", "Another cut of this face gives 0.79 J/m².", "The remaining notes are on the crystal's structure and ground state.", "In its magnetic order, a distortion shifts atoms by up to 0.01 Å, which is averaged out in the structure that is given.", "Spin–orbit coupling takes the ground state's density of states at the Fermi level from 0.17 to 0.29 per eV per atom."]}, "run_times": {"this_property": ["The learned potential PET-OMat, first guess at the structure, which DFT may not use (60 atoms): 17 s on 4 vCPUs (AMD EPYC).", "The learned potential PET-OMat, screening and relaxations of candidate slabs, 6 runs: from 7 s (at most 96 atoms) to 13 min (at most 160 atoms, 8 faces) on 16 vCPUs, summing to 28 min.", "r²SCAN relaxation in a fixed cell, 5 runs (120 atoms, spin-polarised, cell with vacuum): from 8.4 min (12 k-points, 9 steps) to 21 min (12 k-points, 13 steps) on 16 vCPUs (AMD EPYC), summing to 79 min.", "r²SCAN single point, 8 runs (spin-polarised): from 6.0 min (60 atoms, 288 k-points) to 21 min (120 atoms, 30 k-points, cell with vacuum) on 16 vCPUs (AMD EPYC), summing to 1.7 h.", "r²SCAN single point with band energies (120 atoms, 36 k-points, bands at 14 k-points, spin-polarised, cell with vacuum): 19 min on 16 vCPUs (AMD EPYC).", "Together these used 61 vCPU-hours.", "These runs were for 5 cuts of its faces together."]}}